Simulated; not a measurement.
{"formula": "Rb3PbMn2Br9", "space_group": "P-3m1", "property": "band gap", "method": {"name": "HSE06, without phonons or spin–orbit coupling, but for the values that name the coupling", "program": "dft", "known_error": "In our tests on 44 magnetic insulators of 3d metals, HSE06 missed the measured gap, mostly an edge of absorption, by 0.7 eV on average, and was usually too wide."}, "notes": ["Excitations within a partly filled d shell can absorb light far below this gap.", "That is with the moments along c, and is only an estimate, since a magnet's band edges may be other states in the two methods.", "The remaining notes are on the crystal's structure and ground state.", "r²SCAN+U+rVV10 can choose the wrong magnetic order, or give one to a crystal that really has none."], "caution": "The crystal's structure or ground state is in some doubt; see the notes after the results.", "values": {"band_gap_eV": 3.62, "gap_type": "indirect", "valence_top_at": "K", "conduction_bottom_at": "A", "least_direct_gap_eV": 4.02, "least_direct_gap_at": "H", "band_gap_with_spin_orbit_eV": 3.14, "sizes_of_the_largest_moments_within_atomic_spheres_μB": {"Mn": 4.51}}, "structure": {"cell": {"a": 7.74, "c": 9.637}, "sites": [["Rb", "1a", 0, 0, 0], ["Rb", "2d", "1/3", "2/3", 0.318], ["Pb", "1b", 0, 0, 0.5], ["Mn", "2d", "1/3", "2/3", 0.8453], ["Br", "3e", 0.5, 0, 0], ["Br", "6i", 0.1738, 0.8262, 0.6839]], "relaxed_in": "r²SCAN+U+rVV10 (U = 1.7 eV on Mn)", "starting_structure": "a calculated one from the Alexandria database"}, "ground_state": {"method": "r²SCAN+U+rVV10", "program": "dft", "energy_above_hull_meV_per_atom": 45, "band_gap_eV": 3.2, "band_gap_with_spin_orbit_eV": 2.72, "magnetic_order": "antiferromagnetic"}, "notes_on_the_results": {"notes": ["The gap with spin–orbit coupling is HSE06's, less the 0.48 eV that the coupling takes from the gap in r²SCAN+U+rVV10 on this structure.", "The remaining notes are on the crystal's structure and ground state.", "In rougher runs, whose k-points may differ, another magnetic order lies only 1.6 meV per Mn above the one that is given, and has a gap in r²SCAN+U+rVV10 that is about 0.4 eV narrower."]}, "run_times": {"this_property": ["HSE06 single point with band energies (15 atoms, 18 k-points, bands at 4 k-points, spin-polarised): 2.0 min on 16 vCPUs (Intel Xeon).", "PBEsol+U single point (15 atoms, 9 k-points, spin-polarised): 6 s on 4 vCPUs (Intel Xeon).", "HSE06 single point (15 atoms, 18 k-points, spin-polarised): 51 s on 16 vCPUs (Intel Xeon).", "Together these used 45 vCPU-minutes."]}}